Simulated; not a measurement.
{"formula": "Li2USnSe4", "space_group": "P2/m", "property": "Mössbauer parameters", "of": {"nucleus": "119Sn"}, "method": {"name": "r²SCAN", "program": "dft", "known_error": "In our tests its isomer shifts missed 27 measured ones by 0.12 mm/s on average, and its splittings were typically a quarter off, and too large for tin(II)."}, "notes": ["The parameters are for atoms at rest. Velocities are for the γ ray of 23.87 keV. The splitting has the sign of eQVzz, for the excited level's tabulated quadrupole moment Q of −132 mb (Stone, IAEA, INDC(NDS)-0833, 2021).", "The hyperfine field rests on the calculated magnetic order, leaves out its orbital and dipolar parts, and isn't given as a value. At Sb in Pd₂MnSb it was 15% too large (Phys. Rev. C 13, OSTI 7362589).", "The isomer shift is against CaSnO₃ or SnO₂, from the density at the nucleus by a straight line that is fitted to the measured shifts of 27 sites. How well it ranks similar crystals hasn't been tested.", "Spin–orbit coupling is left out, which can move the gradients at and beside U and Sn. In our tests it moved some heavy elements' by next to nothing, and Bi's in Bi₂Se₃ by over half.", "The gradients are those of the magnetic state, whose order, uneven filling of the orbitals or slight distortion can give a site a gradient or an asymmetry that the structure's symmetry forbids.", "The remaining notes are on the crystal's structure and ground state.", "A partly filled 5f shell has several states in r²SCAN, and a calculation can end in one that is up to 0.1 eV per atom above the lowest, with another gap and another ranking of the magnetic orders.", "The ground state's moments on uranium are the spins alone, without the orbital moments that spin–orbit coupling brings. The real moments on uranium, and their order, may be quite different, or they may vanish.", "r²SCAN puts the filled 5f levels of uranium too high and the empty ones too low, so the real gap may be much wider than r²SCAN's.", "r²SCAN can choose the wrong magnetic order, or give one to a crystal that really has none."], "caution": "The crystal's structure or ground state is in some doubt; see the notes after the results.", "values": {"sites": {"Sn": {"isomer_shift_mm_per_s": 3.89, "quadrupole_splitting_mm_per_s": -0.09, "Vzz_1e21_V_per_m2": 1.05, "asymmetry": 0.36, "Vzz_axis": "at 21° to its shortest bond (to Se)", "contact_hyperfine_field_T": null}}}, "structure": {"cell": {"a": 6.836, "b": 4.148, "c": 7.337, "beta": 110.58}, "sites": [["Li", "1a", 0, 0, 0], ["Li", "1f", 0, 0.5, 0.5], ["U", "1e", 0.5, 0.5, 0], ["Sn", "1g", 0.5, 0, 0.5], ["Se", "2m", 0.2462, 0, 0.7546], ["Se", "2n", 0.2487, 0.5, 0.2286]], "relaxed_in": "r²SCAN", "starting_structure": "a calculated one from the Alexandria database"}, "ground_state": {"method": "r²SCAN", "program": "dft", "energy_above_hull_meV_per_atom": 37, "magnetic_order": "ferromagnetic", "kind_of_order_is_decided_in_this_method": false}, "notes_on_the_results": {"notes": ["At Sn the calculation gives a contact hyperfine field of −31.0 T, counted as positive along the crystal's net spin moment.", "By Löwdin's projections, Sn's valence shell holds 1.91 s and 1.67 p electrons, of which the p orbital along the axis of Vzz holds 0.55 electrons, and the two across it 0.56 each on average. These counts move charge from anions to cations, so they compare only between sites with like neighbours, and to about 0.03 electron. In our tests an imbalance of under 0.2 electron followed the gradient poorly. In a few test crystals an s electron was worth about +3.6 mm/s of shift, and a p electron −0.4.", "The remaining notes are on the crystal's structure and ground state.", "The magnetic order is undecided, since the states that were compared may fill their orbitals differently."]}, "run_times": {"this_property": ["r²SCAN single point with electric field gradients (8 atoms, 200 k-points, spin-polarised): 1.8 min on 16 vCPUs (Intel Xeon).", "r²SCAN single point (8 atoms, 200 k-points, spin-polarised): 1.9 min on 16 vCPUs (Intel Xeon).", "Together these used 59 vCPU-minutes."]}}